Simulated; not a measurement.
{"material": "ScRh on Si(110)", "family": "metallic compounds on silicon and germanium", "design": {"semiconductor": "Si", "face": "(110)", "contact": "ScRh"}, "name": "ScRh on Si(110)", "semiconductor": "Si", "semiconductor_face": "(110)", "contact": "ScRh", "contact_structure": "relaxed from COD 2310892", "contact_space_group": "Pm-3m", "spin": "none, so any magnetic order is left out", "terminating_element": null, "segregated_element": null, "method": "Periodic cells of alternating semiconductor and contact, each with two interfaces and its own orientation of the contact, which takes the strain. The learned potential PET-MAD chose each cell's endings and arrangement. Our DFT code then relaxed all but the semiconductor's middle in r²SCAN (PAW, 480 eV). A barrier joins r²SCAN's Fermi level to the bulk's HSE06 band edges through the electrostatic potential in that middle, with spin–orbit coupling in the valence edge. It and the interface energy are means of the cell's two interfaces. The interface energy is against the bulk semiconductor and the strained contact, whose strain energy is the learned potential's, at the chemical potentials given, which are in the middle of any range that is left free, and against the pure element for any added atoms. That with no reservoir has each cell at the potentials that favour it least, of those that the two crystals allow. A relaxation has settled once its forces are under 0.12 eV/Å and the next step promises under 0.03 eV, or once they are under 0.35 eV/Å and two steps have gained under 0.03 eV.", "check_against_measurements": {"summary": "This method failed its comparison with measurements on such contacts. Against published barriers of 12 compound contacts on Si and Ge, half of them sputtered nitrides and most with one reading, it was 0.30 eV off (root mean square). The difference between two contacts was 0.36 eV off, which is worse than the 0.26 eV of predicting none, and had the right sign in only 7 of 18 pairs that differ by 0.2 eV or more. Three of the nitrides, including the worst miss, had an amorphous layer at the interface, which the calculation lacks, but it fails without them too. SiGe and interface energies are unchecked. So these values are this method's, and aren't known to be a real contact's.", "properties": {}}, "notes": ["every interface is clean and at 0 K; the search lets the outer 3 to 4 Å of each crystal mix, which for a reactive metal can take up most or all of the contact, as that may be only 11 Å thick", "the search is short and can miss the lowest arrangement, and the barriers have no image lowering or band bending", "the k-mesh is shifted to leave out the zone's centre, so states at a band's very edge aren't sampled; a negative barrier means that the Fermi level lies in the band, and its size is rough", "VASP supplied the band edges' small steps from the k-mesh to the true extrema, and the spin–orbit shift"], "caution": "Some of these results are doubtful; see the notes after them.", "electron_barrier_eV": 0.24, "hole_barrier_eV": 0.87, "hse06_band_gap_eV": 1.12, "interface_energy_J_per_m2": 0.23, "interface_energy_with_no_reservoir_J_per_m2": 0.66, "values_are": "means over the cells", "cells_without_a_result": 0, "barrier_standard_error_eV": 0.08, "barrier_standard_error_is": "from these cells' scatter", "chemical_potentials_against_the_elements_eV": {"Si": 0.0, "Sc": -1.09, "Rh": -1.09}, "cells": [{"contact_face": "(110)", "contact_strains_percent": [-2.2, -2.2], "area_angstrom2": 41.8, "formula": "Rh16Sc16Si56", "electron_barrier_eV": 0.17, "hole_barrier_eV": 0.95, "interface_energy_J_per_m2": 0.13, "rough_electron_barriers_at_the_semiconductors_upper_and_lower_faces_from_the_field_in_its_middle_eV": [0.23, 0.11], "k_mesh": [6, 4, 1], "largest_force_eV_per_angstrom": 0.039, "relaxation_settled": true, "thickest_mixed_layer_angstrom": 2.6, "contact_atoms": 32, "contact_atoms_over_3.6_angstrom_from_the_semiconductors": 12, "structure_from_the_learned_potential": {"lattice_angstrom": [[0.0, 5.44, 0.0], [-7.693, 0.0, 0.0], [-3.436, 2.804, 38.277]], "species": ["Sc", "Sc", "Rh", "Rh", "Sc", "Rh", "Si", "Si", "Si", "Rh", "Rh", "Sc", "Si", "Sc", "Si", "Si", "Si", "Si", "Si", "Si", "Si", "Si", "Si", "Si", "Si", "Si", "Si", "Si", "Si", "Si", "Si", "Si", "Si", "Si", "Si", "Si", "Si", "Si", "Si", "Si", "Si", "Si", "Si", "Si", "Si", "Si", "Si", "Si", "Si", "Si", "Si", "Si", "Si", "Si", "Si", "Si", "Si", "Si", "Si", "Si", "Si", "Si", "Sc", "Si", "Si", "Sc", "Rh", "Rh", "Si", "Si", "Rh", "Sc", "Sc", "Rh", "Rh", "Sc", "Sc", "Sc", "Sc", "Rh", "Rh", "Rh", "Sc", "Sc", "Sc", "Rh", "Rh", "Rh"], "cartesian_positions_angstrom": [[-7.051, 5.047, -14.893], [-4.454, 1.311, -14.727], [-4.408, 4.045, -14.771], [-1.839, 0.451, -14.716], [-1.886, 3.178, -14.502], [-7.015, 2.354, -14.734], [-5.489, 4.72, -12.787], [-0.483, 1.34, -12.844], [-4.011, 2.883, -12.498], [-0.117, 4.504, -12.089], [-5.891, 1.471, -12.092], [-2.92, 0.102, -12.054], [-1.812, 2.896, -11.5], [-5.558, 3.956, -10.259], [-0.124, 5.41, -9.841], [-5.768, 1.258, -9.67], [-1.856, 1.534, -9.555], [-3.698, 0.123, -9.412], [-7.705, 4.134, -7.782], [-5.802, 2.706, -7.734], [-3.824, 4.061, -7.635], [-1.887, 2.758, -7.599], [-5.776, 1.372, -5.782], [-1.908, 1.336, -5.748], [-3.86, 0.012, -5.747], [0.019, -0.01, -5.8], [-3.846, 4.08, -3.846], [0.0, 4.08, -3.846], [-1.923, 2.72, -3.846], [-5.77, 2.72, -3.846], [-1.923, 1.36, -1.923], [-5.77, 1.36, -1.923], [0.0, 0.0, -1.923], [-3.846, 0.0, -1.923], [0.0, 4.08, 0.0], [-3.846, 4.08, 0.0], [-5.77, 2.72, 0.0], [-1.923, 2.72, 0.0], [-5.77, 1.36, 1.923], [-1.923, 1.36, 1.923], [-3.846, 0.0, 1.923], [0.0, 0.0, 1.923], [-3.846, 4.08, 3.846], [0.0, 4.08, 3.846], [-1.923, 2.72, 3.846], [-5.77, 2.72, 3.846], [-1.931, 1.355, 5.759], [-5.768, 1.357, 5.774], [-0.0, -0.003, 5.762], [-3.854, 0.002, 5.788], [-1.953, 2.734, 7.661], [-7.685, 4.057, 7.67], [-5.753, 2.696, 7.717], [-3.868, 4.083, 7.734], [-7.705, 0.07, 9.503], [-1.987, 1.316, 9.52], [-5.743, 1.365, 9.672], [-3.855, 5.312, 9.775], [-1.774, 2.649, 11.408], [-0.098, 4.296, 11.445], [-5.926, 2.923, 11.561], [-3.712, 3.967, 12.046], [-4.036, 1.226, 12.263], [-1.319, 1.262, 13.318], [-6.656, 1.634, 13.44], [-0.158, 4.167, 14.112], [-2.928, 5.098, 14.194], [-5.062, 3.255, 14.355], [-5.288, 0.208, 14.701], [-2.677, 2.67, 14.712], [-3.97, 1.411, 16.433], [-6.548, 2.296, 16.496], [-1.42, 0.586, 16.498], [-6.574, 5.006, 16.608], [-1.412, 3.316, 16.636], [-3.99, 4.152, 16.708], [-2.709, 2.343, 18.932], [-0.136, 4.157, 18.937], [-5.289, 0.544, 18.934], [-2.7, 5.091, 18.894], [-0.146, 1.437, 18.844], [-5.29, 3.236, 18.909], [-1.419, 0.53, 21.186], [-6.549, 2.333, 21.229], [-4.017, 4.217, 21.226], [-1.424, 3.253, 21.208], [-6.559, 5.07, 21.283], [-4.018, 1.446, 21.223]]}, "structure_relaxed_in_r2scan": {"lattice_angstrom": [[0.0, 5.44, 0.0], [-7.693, 0.0, 0.0], [-3.44, 2.935, 38.389]], "species": ["Sc", "Sc", "Rh", "Rh", "Sc", "Rh", "Si", "Si", "Si", "Rh", "Rh", "Sc", "Si", "Sc", "Si", "Si", "Si", "Si", "Si", "Si", "Si", "Si", "Si", "Si", "Si", "Si", "Si", "Si", "Si", "Si", "Si", "Si", "Si", "Si", "Si", "Si", "Si", "Si", "Si", "Si", "Si", "Si", "Si", "Si", "Si", "Si", "Si", "Si", "Si", "Si", "Si", "Si", "Si", "Si", "Si", "Si", "Si", "Si", "Si", "Si", "Si", "Si", "Sc", "Si", "Si", "Sc", "Rh", "Rh", "Si", "Si", "Rh", "Sc", "Sc", "Rh", "Rh", "Sc", "Sc", "Sc", "Sc", "Rh", "Rh", "Rh", "Sc", "Sc", "Sc", "Rh", "Rh", "Rh"], "cartesian_positions_angstrom": [[-7.058, 4.967, -14.905], [-4.463, 1.276, -14.777], [-4.424, 4.0, -14.809], [-1.847, 0.423, -14.765], [-1.878, 3.134, -14.54], [-7.022, 2.304, -14.776], [-5.457, 4.716, -12.808], [-0.46, 1.292, -12.886], [-3.997, 2.868, -12.549], [-0.065, 4.486, -12.015], [-5.875, 1.466, -12.124], [-2.888, 0.086, -12.13], [-1.786, 2.887, -11.555], [-5.53, 3.905, -10.3], [-0.122, 5.409, -9.81], [-5.797, 1.264, -9.686], [-1.862, 1.545, -9.583], [-3.721, 0.14, -9.453], [-7.717, 4.142, -7.764], [-5.816, 2.703, -7.732], [-3.83, 4.078, -7.659], [-1.899, 2.76, -7.607], [-5.779, 1.378, -5.779], [-1.921, 1.337, -5.752], [-3.869, 0.004, -5.757], [0.011, -0.002, -5.792], [-3.846, 4.08, -3.846], [0.0, 4.08, -3.846], [-1.923, 2.72, -3.846], [-5.77, 2.72, -3.846], [-1.923, 1.36, -1.923], [-5.77, 1.36, -1.923], [0.0, 0.0, -1.923], [-3.846, 0.0, -1.923], [0.0, 4.08, 0.0], [-3.846, 4.08, 0.0], [-5.77, 2.72, 0.0], [-1.923, 2.72, 0.0], [-5.77, 1.36, 1.923], [-1.923, 1.36, 1.923], [-3.846, 0.0, 1.923], [0.0, 0.0, 1.923], [-3.846, 4.08, 3.846], [0.0, 4.08, 3.846], [-1.923, 2.72, 3.846], [-5.77, 2.72, 3.846], [-1.935, 1.336, 5.747], [-5.78, 1.342, 5.757], [-0.006, -0.027, 5.774], [-3.862, -0.014, 5.793], [-1.967, 2.694, 7.65], [-7.707, 4.029, 7.69], [-5.768, 2.669, 7.689], [-3.875, 4.047, 7.727], [-7.744, 0.018, 9.544], [-2.02, 1.294, 9.524], [-5.758, 1.288, 9.598], [-3.876, 5.262, 9.764], [-1.841, 2.651, 11.4], [-0.102, 4.223, 11.496], [-5.949, 2.814, 11.42], [-3.801, 3.93, 12.075], [-4.055, 1.206, 12.367], [-1.315, 1.34, 13.335], [-6.621, 1.723, 13.47], [-0.111, 4.291, 14.195], [-2.898, 5.164, 14.248], [-4.94, 3.297, 14.352], [-5.262, 0.27, 14.744], [-2.614, 2.718, 14.752], [-3.95, 1.473, 16.528], [-6.532, 2.379, 16.537], [-1.398, 0.618, 16.589], [-6.547, 5.088, 16.652], [-1.378, 3.343, 16.689], [-3.956, 4.206, 16.744], [-2.689, 2.4, 18.996], [-0.118, 4.212, 18.994], [-5.28, 0.605, 18.981], [-2.692, 5.141, 18.956], [-0.124, 1.5, 18.915], [-5.265, 3.297, 18.956], [-1.416, 0.59, 21.246], [-6.541, 2.396, 21.294], [-4.008, 4.273, 21.295], [-1.41, 3.309, 21.281], [-6.552, 5.134, 21.336], [-4.001, 1.509, 21.293]]}}, {"contact_face": "(100)", "contact_strains_percent": [3.8, -2.2], "area_angstrom2": 62.8, "formula": "Rh30Sc26Si84", "electron_barrier_eV": 0.15, "hole_barrier_eV": 0.97, "interface_energy_J_per_m2": 0.32, "depth_of_the_deepest_atom_whose_bonding_differs_from_the_bulks_angstrom": 3.8, "k_mesh": [4, 4, 1], "largest_force_eV_per_angstrom": 0.058, "relaxation_settled": true, "thickest_mixed_layer_angstrom": 1.8, "contact_atoms": 56, "contact_atoms_over_3.6_angstrom_from_the_semiconductors": 30, "structure_from_the_learned_potential": {"lattice_angstrom": [[3.846, 5.44, 0.0], [-7.693, 5.44, 0.0], [-1.651, 3.765, 40.739]], "species": ["Rh", "Rh", "Rh", "Rh", "Rh", "Rh", "Sc", "Sc", "Sc", "Sc", "Sc", "Sc", "Rh", "Rh", "Rh", "Rh", "Rh", "Rh", "Si", "Si", "Si", "Si", "Si", "Si", "Sc", "Si", "Si", "Si", "Si", "Si", "Si", "Si", "Si", "Si", "Si", "Si", "Si", "Si", "Si", "Si", "Si", "Si", "Si", "Si", "Si", "Si", "Si", "Si", "Si", "Si", "Si", "Si", "Si", "Si", "Si", "Si", "Si", "Si", "Si", "Si", "Si", "Si", "Si", "Si", "Si", "Si", "Si", "Si", "Si", "Si", "Si", "Si", "Si", "Si", "Si", "Si", "Si", "Si", "Si", "Si", "Si", "Si", "Si", "Si", "Si", "Si", "Si", "Si", "Si", "Si", "Si", "Si", "Si", "Si", "Si", "Si", "Si", "Sc", "Si", "Si", "Si", "Si", "Si", "Si", "Rh", "Rh", "Rh", "Rh", "Rh", "Rh", "Sc", "Sc", "Sc", "Sc", "Sc", "Sc", "Rh", "Rh", "Rh", "Rh", "Rh", "Rh", "Sc", "Sc", "Sc", "Sc", "Sc", "Sc", "Rh", "Rh", "Rh", "Rh", "Rh", "Rh", "Sc", "Sc", "Sc", "Sc", "Sc", "Sc"], "cartesian_positions_angstrom": [[-5.56, 4.687, -18.249], [-3.652, 7.395, -18.238], [1.454, 3.809, -18.116], [-0.478, 1.092, -18.102], [-3.001, 2.868, -18.087], [-1.084, 5.573, -18.075], [-3.908, 9.68, -16.716], [-5.876, 6.947, -16.712], [-1.453, 7.861, -16.672], [-3.35, 5.123, -16.598], [1.138, 6.071, -16.38], [-0.794, 3.359, -16.204], [1.798, 3.624, -15.109], [-0.157, 0.935, -14.987], [-3.796, 7.294, -14.89], [-3.484, 2.948, -14.844], [-5.55, 4.882, -14.85], [-1.381, 5.9, -14.774], [-3.89, 9.683, -13.89], [-1.807, 8.087, -13.876], [0.48, 4.893, -13.774], [-3.414, 5.137, -13.762], [-5.91, 7.066, -13.752], [-1.927, 1.597, -13.697], [-0.17, 6.732, -12.1], [0.135, 3.968, -11.545], [-3.711, 4.288, -11.544], [-1.855, 2.784, -11.535], [-3.994, 9.478, -11.541], [-5.751, 7.929, -11.526], [-1.919, 8.498, -11.457], [1.926, 6.827, -9.622], [3.792, 5.42, -9.641], [-1.865, 6.884, -9.648], [0.026, 5.414, -9.623], [-3.773, 5.512, -9.573], [-5.785, 6.71, -9.571], [1.915, 2.694, -7.695], [-3.861, 9.497, -7.719], [-1.937, 2.726, -7.683], [-1.878, 8.21, -7.701], [-3.806, 4.127, -7.675], [-0.002, 4.063, -7.684], [-1.908, 6.819, -5.784], [-5.781, 6.794, -5.764], [-1.914, 1.355, -5.77], [-3.836, 5.467, -5.753], [-0.003, -0.018, -5.783], [0.003, 5.446, -5.772], [-3.846, 4.08, -3.846], [-3.846, 9.519, -3.846], [0.0, 4.08, -3.846], [-1.923, 8.159, -3.846], [1.923, 2.72, -3.846], [-1.923, 2.72, -3.846], [-1.923, 6.8, -1.923], [-5.77, 6.8, -1.923], [-1.923, 1.36, -1.923], [-3.846, 5.44, -1.923], [0.0, 0.0, -1.923], [0.0, 5.44, -1.923], [-3.846, 4.08, 0.0], [-3.846, 9.519, 0.0], [0.0, 4.08, 0.0], [-1.923, 8.159, 0.0], [1.923, 2.72, 0.0], [-1.923, 2.72, 0.0], [-1.923, 6.8, 1.923], [-5.77, 6.8, 1.923], [-1.923, 1.36, 1.923], [-3.846, 5.44, 1.923], [0.0, 0.0, 1.923], [0.0, 5.44, 1.923], [-3.846, 4.08, 3.846], [-3.846, 9.519, 3.846], [0.0, 4.08, 3.846], [-1.923, 8.159, 3.846], [1.923, 2.72, 3.846], [-1.923, 2.72, 3.846], [-1.955, 6.766, 5.769], [-5.758, 6.801, 5.765], [-1.917, 1.385, 5.777], [-3.877, 5.416, 5.764], [0.001, 0.021, 5.762], [0.016, 5.456, 5.781], [-1.908, 2.811, 7.649], [-3.912, 4.02, 7.652], [0.052, 4.102, 7.707], [-5.768, 8.145, 7.699], [-3.864, 9.549, 7.699], [-1.969, 8.083, 7.723], [-1.916, 6.464, 9.528], [-1.936, 1.593, 9.604], [-3.975, 5.247, 9.621], [0.157, 5.48, 9.612], [-5.832, 6.746, 9.605], [-0.129, 0.115, 9.618], [-3.655, 8.231, 10.194], [-5.763, 7.918, 11.772], [-1.77, 2.455, 11.828], [-4.275, 4.392, 11.837], [-4.328, 10.067, 11.847], [-2.023, 6.869, 11.957], [0.043, 5.281, 11.964], [-2.462, 9.062, 12.847], [-2.139, 4.637, 12.93], [-4.198, 6.579, 12.925], [-0.039, 7.678, 12.967], [0.169, 3.153, 13.064], [2.05, 5.894, 13.184], [-6.892, 6.16, 14.27], [-4.98, 8.887, 14.453], [-4.334, 4.4, 14.676], [-2.386, 7.105, 14.751], [0.063, 5.284, 14.793], [-1.807, 2.571, 14.789], [-2.757, 9.388, 16.151], [-4.688, 6.653, 16.163], [0.484, 2.988, 16.176], [2.395, 5.709, 16.191], [-0.189, 7.565, 16.315], [-2.128, 4.832, 16.325], [-1.772, 2.549, 17.858], [-6.912, 6.183, 17.696], [-4.367, 4.39, 17.862], [0.151, 5.273, 17.856], [-4.985, 8.904, 17.731], [-2.437, 7.109, 17.885], [-2.117, 4.838, 19.444], [0.472, 3.005, 19.371], [-4.669, 6.641, 19.408], [-0.192, 7.558, 19.439], [2.394, 5.724, 19.376], [-2.746, 9.361, 19.408], [-1.794, 2.57, 20.959], [-6.899, 6.176, 20.931], [-4.352, 4.379, 21.083], [0.13, 5.294, 20.956], [-4.969, 8.895, 20.954], [-2.425, 7.1, 21.117]]}, "structure_relaxed_in_r2scan": {"lattice_angstrom": [[3.846, 5.44, 0.0], [-7.693, 5.44, 0.0], [-1.671, 3.766, 40.776]], "species": ["Rh", "Rh", "Rh", "Rh", "Rh", "Rh", "Sc", "Sc", "Sc", "Sc", "Sc", "Sc", "Rh", "Rh", "Rh", "Rh", "Rh", "Rh", "Si", "Si", "Si", "Si", "Si", "Si", "Sc", "Si", "Si", "Si", "Si", "Si", "Si", "Si", "Si", "Si", "Si", "Si", "Si", "Si", "Si", "Si", "Si", "Si", "Si", "Si", "Si", "Si", "Si", "Si", "Si", "Si", "Si", "Si", "Si", "Si", "Si", "Si", "Si", "Si", "Si", "Si", "Si", "Si", "Si", "Si", "Si", "Si", "Si", "Si", "Si", "Si", "Si", "Si", "Si", "Si", "Si", "Si", "Si", "Si", "Si", "Si", "Si", "Si", "Si", "Si", "Si", "Si", "Si", "Si", "Si", "Si", "Si", "Si", "Si", "Si", "Si", "Si", "Si", "Sc", "Si", "Si", "Si", "Si", "Si", "Si", "Rh", "Rh", "Rh", "Rh", "Rh", "Rh", "Sc", "Sc", "Sc", "Sc", "Sc", "Sc", "Rh", "Rh", "Rh", "Rh", "Rh", "Rh", "Sc", "Sc", "Sc", "Sc", "Sc", "Sc", "Rh", "Rh", "Rh", "Rh", "Rh", "Rh", "Sc", "Sc", "Sc", "Sc", "Sc", "Sc"], "cartesian_positions_angstrom": [[-5.546, 4.677, -18.247], [-3.632, 7.397, -18.245], [1.469, 3.811, -18.132], [-0.463, 1.088, -18.123], [-2.985, 2.866, -18.097], [-1.072, 5.578, -18.093], [-3.904, 9.681, -16.707], [-5.863, 6.951, -16.726], [-1.44, 7.854, -16.653], [-3.324, 5.105, -16.583], [1.15, 6.082, -16.397], [-0.774, 3.371, -16.23], [1.809, 3.591, -15.068], [-0.13, 0.952, -14.984], [-3.79, 7.276, -14.924], [-3.514, 2.927, -14.759], [-5.549, 4.884, -14.878], [-1.378, 5.925, -14.71], [-3.876, 9.696, -13.889], [-1.853, 8.113, -13.859], [0.48, 4.896, -13.79], [-3.447, 5.173, -13.755], [-5.866, 7.018, -13.739], [-1.919, 1.575, -13.726], [-0.182, 6.754, -12.102], [0.139, 3.978, -11.555], [-3.721, 4.27, -11.556], [-1.848, 2.765, -11.546], [-4.026, 9.495, -11.542], [-5.761, 7.92, -11.526], [-1.955, 8.502, -11.439], [1.921, 6.825, -9.624], [3.785, 5.418, -9.633], [-1.892, 6.88, -9.644], [0.005, 5.406, -9.62], [-3.787, 5.49, -9.574], [-5.791, 6.705, -9.566], [1.911, 2.686, -7.696], [-3.867, 9.497, -7.717], [-1.942, 2.718, -7.685], [-1.89, 8.201, -7.704], [-3.815, 4.12, -7.673], [-0.004, 4.06, -7.684], [-1.914, 6.822, -5.783], [-5.779, 6.795, -5.762], [-1.915, 1.353, -5.768], [-3.838, 5.461, -5.754], [-0.001, -0.021, -5.783], [-0.002, 5.444, -5.772], [-3.846, 4.08, -3.846], [-3.846, 9.519, -3.846], [0.0, 4.08, -3.846], [-1.923, 8.159, -3.846], [1.923, 2.72, -3.846], [-1.923, 2.72, -3.846], [-1.923, 6.8, -1.923], [-5.77, 6.8, -1.923], [-1.923, 1.36, -1.923], [-3.846, 5.44, -1.923], [0.0, 0.0, -1.923], [0.0, 5.44, -1.923], [-3.846, 4.08, 0.0], [-3.846, 9.519, 0.0], [0.0, 4.08, 0.0], [-1.923, 8.159, 0.0], [1.923, 2.72, 0.0], [-1.923, 2.72, 0.0], [-1.923, 6.8, 1.923], [-5.77, 6.8, 1.923], [-1.923, 1.36, 1.923], [-3.846, 5.44, 1.923], [0.0, 0.0, 1.923], [0.0, 5.44, 1.923], [-3.846, 4.08, 3.846], [-3.846, 9.519, 3.846], [0.0, 4.08, 3.846], [-1.923, 8.159, 3.846], [1.923, 2.72, 3.846], [-1.923, 2.72, 3.846], [-1.947, 6.773, 5.768], [-5.75, 6.803, 5.767], [-1.912, 1.389, 5.776], [-3.869, 5.417, 5.76], [0.007, 0.021, 5.76], [0.02, 5.456, 5.78], [-1.899, 2.814, 7.643], [-3.899, 4.036, 7.652], [0.063, 4.104, 7.703], [-5.764, 8.14, 7.7], [-3.845, 9.554, 7.694], [-1.946, 8.084, 7.715], [-1.882, 6.464, 9.512], [-1.925, 1.599, 9.603], [-3.964, 5.256, 9.632], [0.186, 5.465, 9.614], [-5.839, 6.758, 9.62], [-0.131, 0.104, 9.628], [-3.659, 8.207, 10.172], [-5.766, 7.948, 11.799], [-1.819, 2.505, 11.813], [-4.238, 4.35, 11.828], [-4.318, 10.064, 11.863], [-1.986, 6.852, 11.931], [0.037, 5.267, 11.962], [-2.459, 9.04, 12.789], [-2.136, 4.639, 12.95], [-4.171, 6.596, 12.834], [-0.048, 7.687, 12.995], [0.138, 3.131, 13.057], [2.046, 5.931, 13.14], [-6.908, 6.151, 14.302], [-4.987, 8.881, 14.468], [-4.357, 4.416, 14.655], [-2.395, 7.108, 14.724], [0.068, 5.281, 14.778], [-1.819, 2.571, 14.796], [-2.762, 9.384, 16.162], [-4.695, 6.656, 16.167], [0.475, 2.994, 16.193], [2.391, 5.71, 16.202], [-0.202, 7.563, 16.315], [-2.133, 4.845, 16.317], [-1.78, 2.554, 17.869], [-6.915, 6.184, 17.702], [-4.375, 4.392, 17.861], [0.144, 5.277, 17.862], [-4.99, 8.905, 17.743], [-2.447, 7.111, 17.889], [-2.129, 4.843, 19.45], [0.473, 3.004, 19.394], [-4.674, 6.644, 19.421], [-0.204, 7.566, 19.449], [2.396, 5.72, 19.395], [-2.751, 9.363, 19.421], [-1.799, 2.571, 20.982], [-6.902, 6.176, 20.955], [-4.359, 4.382, 21.101], [0.125, 5.294, 20.975], [-4.973, 8.895, 20.983], [-2.434, 7.102, 21.141]]}}, {"contact_face": "(100)", "contact_strains_percent": [6.1, -4.3], "area_angstrom2": 83.7, "formula": "Rh41Sc34Si103", "electron_barrier_eV": 0.41, "hole_barrier_eV": 0.71, "interface_energy_J_per_m2": 0.25, "k_mesh": [4, 2, 1], "largest_force_eV_per_angstrom": 0.299, "relaxation_settled": true, "thickest_mixed_layer_angstrom": 1.8, "contact_atoms": 75, "contact_atoms_over_3.6_angstrom_from_the_semiconductors": 40, "structure_from_the_learned_potential": {"lattice_angstrom": [[3.846, 5.44, 0.0], [-11.539, 5.44, 0.0], [3.297, -0.826, 38.695]], "species": ["Rh", "Rh", "Rh", "Rh", "Rh", "Rh", "Rh", "Rh", "Sc", "Sc", "Sc", "Sc", "Sc", "Sc", "Sc", "Sc", "Rh", "Rh", "Rh", "Rh", "Rh", "Rh", "Rh", "Rh", "Si", "Si", "Si", "Si", "Si", "Si", "Si", "Si", "Sc", "Si", "Si", "Si", "Si", "Si", "Si", "Si", "Si", "Si", "Si", "Si", "Si", "Si", "Si", "Si", "Si", "Si", "Si", "Si", "Si", "Si", "Si", "Si", "Si", "Si", "Si", "Si", "Si", "Si", "Si", "Si", "Si", "Si", "Si", "Si", "Si", "Si", "Si", "Si", "Si", "Si", "Si", "Si", "Si", "Si", "Si", "Si", "Si", "Si", "Si", "Si", "Si", "Si", "Si", "Si", "Si", "Si", "Si", "Si", "Si", "Si", "Si", "Si", "Si", "Si", "Si", "Si", "Si", "Si", "Si", "Si", "Si", "Si", "Si", "Si", "Si", "Si", "Si", "Si", "Si", "Si", "Si", "Si", "Si", "Si", "Si", "Si", "Si", "Sc", "Rh", "Si", "Si", "Si", "Si", "Rh", "Si", "Rh", "Si", "Si", "Rh", "Rh", "Rh", "Rh", "Rh", "Rh", "Sc", "Sc", "Sc", "Sc", "Sc", "Sc", "Sc", "Sc", "Rh", "Rh", "Rh", "Rh", "Rh", "Rh", "Rh", "Rh", "Sc", "Sc", "Sc", "Sc", "Sc", "Sc", "Sc", "Sc", "Rh", "Rh", "Rh", "Rh", "Rh", "Rh", "Rh", "Rh", "Sc", "Sc", "Sc", "Sc", "Sc", "Sc", "Sc", "Sc"], "cartesian_positions_angstrom": [[-0.636, 0.761, -16.235], [1.262, 3.443, -16.185], [-5.466, 4.829, -16.232], [-3.522, 7.583, -16.209], [-2.949, 2.886, -16.16], [-7.988, 6.813, -16.135], [-6.055, 9.536, -16.117], [-1.036, 5.596, -16.128], [-5.781, 7.152, -14.724], [-3.27, 5.298, -14.689], [-7.679, 4.45, -14.678], [1.279, 6.094, -14.567], [-5.08, 2.57, -14.58], [-10.298, 6.259, -14.429], [-0.657, 3.385, -14.364], [-8.447, 8.97, -14.314], [-7.844, 6.616, -12.964], [-5.927, 9.191, -12.941], [-1.255, 5.809, -12.927], [-3.478, 7.726, -12.899], [-5.61, 4.705, -12.828], [-2.951, 3.525, -12.74], [1.525, 4.692, -12.293], [-0.882, 1.71, -12.085], [-7.636, 10.475, -12.024], [1.517, 2.285, -12.0], [0.614, 6.845, -11.925], [-5.633, 7.028, -11.956], [-3.528, 5.56, -11.832], [-7.794, 4.475, -11.812], [-5.325, 2.618, -11.649], [-0.671, 3.979, -11.513], [-7.709, 8.23, -10.594], [-2.015, 1.303, -9.724], [3.764, 5.455, -9.644], [-9.7, 6.759, -9.623], [-7.744, 5.362, -9.613], [-0.101, 5.298, -9.574], [-5.741, 6.666, -9.544], [-3.663, 5.641, -9.508], [-1.76, 7.004, -9.509], [-1.95, 2.674, -7.759], [-9.622, 8.14, -7.707], [-5.787, 8.158, -7.71], [-7.707, 9.508, -7.704], [-3.757, 4.151, -7.686], [-7.706, 4.069, -7.668], [-0.019, 4.01, -7.646], [-5.695, 2.849, -7.61], [-5.776, 6.792, -5.777], [-1.89, 6.833, -5.76], [-9.611, 6.792, -5.774], [-1.94, 1.35, -5.795], [-7.7, 5.437, -5.761], [-3.811, 5.482, -5.757], [-11.547, 5.445, -5.778], [-0.007, 5.422, -5.763], [-7.693, 4.08, -3.846], [-3.846, 4.08, -3.846], [-7.693, 9.519, -3.846], [0.0, 4.08, -3.846], [-5.77, 8.159, -3.846], [-5.77, 2.72, -3.846], [-9.616, 8.159, -3.846], [-1.923, 2.72, -3.846], [-5.77, 6.8, -1.923], [-1.923, 6.8, -1.923], [-9.616, 6.8, -1.923], [-1.923, 1.36, -1.923], [-7.693, 5.44, -1.923], [-3.846, 5.44, -1.923], [-11.539, 5.44, -1.923], [0.0, 5.44, -1.923], [-7.693, 4.08, 0.0], [-3.846, 4.08, 0.0], [-7.693, 9.519, 0.0], [0.0, 4.08, 0.0], [-5.77, 8.159, 0.0], [-5.77, 2.72, 0.0], [-9.616, 8.159, 0.0], [-1.923, 2.72, 0.0], [-5.77, 6.8, 1.923], [-1.923, 6.8, 1.923], [-9.616, 6.8, 1.923], [-1.923, 1.36, 1.923], [-7.693, 5.44, 1.923], [-3.846, 5.44, 1.923], [-11.539, 5.44, 1.923], [0.0, 5.44, 1.923], [-7.693, 4.08, 3.846], [-3.846, 4.08, 3.846], [-7.693, 9.519, 3.846], [0.0, 4.08, 3.846], [-5.77, 8.159, 3.846], [-5.77, 2.72, 3.846], [-9.616, 8.159, 3.846], [-1.923, 2.72, 3.846], [-5.787, 6.804, 5.826], [-1.917, 6.799, 5.747], [-9.593, 6.811, 5.75], [-1.949, 1.326, 5.768], [-7.704, 5.425, 5.776], [-3.855, 5.462, 5.77], [-11.514, 5.458, 5.765], [-0.024, 5.407, 5.78], [-5.778, 2.837, 7.578], [-9.537, 8.221, 7.625], [-0.02, 3.972, 7.655], [-7.611, 9.543, 7.68], [-1.978, 2.674, 7.708], [-7.748, 4.068, 7.708], [-3.828, 4.124, 7.712], [-5.787, 8.091, 7.832], [-2.009, 6.462, 8.934], [-1.942, 1.159, 9.519], [-11.391, 5.58, 9.499], [-0.077, 5.256, 9.584], [-9.489, 6.956, 9.551], [-4.014, 5.456, 9.68], [-7.772, 5.344, 9.674], [-5.885, 6.846, 9.931], [-4.022, 2.675, 10.391], [-2.08, 5.869, 11.164], [-4.723, 9.35, 11.463], [-9.126, 7.875, 11.708], [-11.28, 5.357, 11.811], [-0.222, 4.43, 11.865], [-6.348, 4.791, 11.757], [-1.859, 1.488, 11.903], [-4.653, 7.096, 12.005], [-4.025, 4.824, 12.14], [-2.366, 7.953, 12.309], [-6.971, 8.608, 12.547], [2.015, 4.59, 12.784], [0.279, 2.196, 12.825], [-9.082, 5.716, 12.877], [-2.247, 3.594, 12.93], [-0.16, 6.687, 12.982], [-6.428, 6.086, 14.133], [-4.502, 8.737, 14.286], [-2.647, 6.154, 14.374], [-4.596, 3.451, 14.495], [-9.05, 7.855, 14.563], [-7.169, 10.519, 14.578], [-0.063, 4.354, 14.633], [-1.926, 1.578, 14.689], [-8.793, 5.449, 16.022], [-2.253, 3.955, 16.113], [-6.851, 8.146, 16.022], [-0.324, 6.687, 16.133], [0.278, 2.006, 16.17], [2.175, 4.693, 16.183], [-4.603, 6.026, 16.097], [-6.528, 3.308, 16.172], [-7.151, 10.515, 17.716], [-1.928, 1.633, 17.776], [-4.382, 3.627, 17.719], [-6.712, 5.743, 17.629], [-9.074, 7.783, 17.726], [-0.018, 4.353, 17.753], [-2.467, 6.335, 17.682], [-4.794, 8.463, 17.671], [-6.948, 8.114, 19.288], [2.194, 4.72, 19.328], [-0.259, 6.717, 19.324], [-6.53, 3.305, 19.338], [-8.872, 5.395, 19.278], [0.273, 2.007, 19.325], [-2.183, 3.996, 19.321], [-4.601, 6.034, 19.329], [-7.167, 10.522, 20.914], [-1.885, 1.653, 20.931], [-4.38, 3.646, 20.894], [-6.762, 5.672, 20.913], [-9.081, 7.812, 20.947], [0.033, 4.385, 20.899], [-2.451, 6.37, 20.878], [-4.849, 8.39, 20.958]]}, "structure_relaxed_in_r2scan": {"lattice_angstrom": [[3.846, 5.44, 0.0], [-11.539, 5.44, 0.0], [3.325, -0.855, 38.796]], "species": ["Rh", "Rh", "Rh", "Rh", "Rh", "Rh", "Rh", "Rh", "Sc", "Sc", "Sc", "Sc", "Sc", "Sc", "Sc", "Sc", "Rh", "Rh", "Rh", "Rh", "Rh", "Rh", "Rh", "Rh", "Si", "Si", "Si", "Si", "Si", "Si", "Si", "Si", "Sc", "Si", "Si", "Si", "Si", "Si", "Si", "Si", "Si", "Si", "Si", "Si", "Si", "Si", "Si", "Si", "Si", "Si", "Si", "Si", "Si", "Si", "Si", "Si", "Si", "Si", "Si", "Si", "Si", "Si", "Si", "Si", "Si", "Si", "Si", "Si", "Si", "Si", "Si", "Si", "Si", "Si", "Si", "Si", "Si", "Si", "Si", "Si", "Si", "Si", "Si", "Si", "Si", "Si", "Si", "Si", "Si", "Si", "Si", "Si", "Si", "Si", "Si", "Si", "Si", "Si", "Si", "Si", "Si", "Si", "Si", "Si", "Si", "Si", "Si", "Si", "Si", "Si", "Si", "Si", "Si", "Si", "Si", "Si", "Si", "Si", "Si", "Si", "Si", "Sc", "Rh", "Si", "Si", "Si", "Si", "Rh", "Si", "Rh", "Si", "Si", "Rh", "Rh", "Rh", "Rh", "Rh", "Rh", "Sc", "Sc", "Sc", "Sc", "Sc", "Sc", "Sc", "Sc", "Rh", "Rh", "Rh", "Rh", "Rh", "Rh", "Rh", "Rh", "Sc", "Sc", "Sc", "Sc", "Sc", "Sc", "Sc", "Sc", "Rh", "Rh", "Rh", "Rh", "Rh", "Rh", "Rh", "Rh", "Sc", "Sc", "Sc", "Sc", "Sc", "Sc", "Sc", "Sc"], "cartesian_positions_angstrom": [[-0.663, 0.781, -16.267], [1.23, 3.456, -16.199], [-5.49, 4.878, -16.264], [-3.554, 7.614, -16.242], [-2.992, 2.897, -16.216], [-8.005, 6.844, -16.18], [-6.061, 9.574, -16.176], [-1.082, 5.607, -16.184], [-5.813, 7.196, -14.72], [-3.307, 5.334, -14.688], [-7.692, 4.484, -14.694], [1.237, 6.048, -14.62], [-5.078, 2.59, -14.575], [-10.364, 6.266, -14.422], [-0.751, 3.375, -14.423], [-8.48, 8.978, -14.295], [-7.933, 6.597, -12.953], [-5.943, 9.258, -12.936], [-1.279, 5.806, -12.971], [-3.493, 7.783, -12.944], [-5.665, 4.729, -12.852], [-2.974, 3.592, -12.73], [1.542, 4.686, -12.31], [-0.911, 1.721, -12.108], [-7.656, 10.504, -11.981], [1.47, 2.279, -11.971], [0.582, 6.883, -12.064], [-5.612, 7.042, -11.962], [-3.576, 5.617, -11.846], [-7.765, 4.433, -11.782], [-5.325, 2.631, -11.675], [-0.681, 3.992, -11.569], [-7.728, 8.229, -10.585], [-2.007, 1.265, -9.786], [3.78, 5.438, -9.586], [-9.71, 6.765, -9.601], [-7.744, 5.356, -9.609], [-0.107, 5.291, -9.596], [-5.75, 6.68, -9.545], [-3.672, 5.661, -9.509], [-1.757, 7.014, -9.532], [-1.961, 2.64, -7.794], [-9.629, 8.15, -7.687], [-5.784, 8.15, -7.692], [-7.694, 9.494, -7.656], [-3.75, 4.149, -7.698], [-7.704, 4.07, -7.659], [-0.044, 4.006, -7.66], [-5.693, 2.845, -7.619], [-5.761, 6.783, -5.772], [-1.886, 6.838, -5.764], [-9.609, 6.791, -5.767], [-1.951, 1.354, -5.808], [-7.696, 5.436, -5.758], [-3.798, 5.471, -5.765], [-11.554, 5.455, -5.764], [-0.013, 5.412, -5.77], [-7.693, 4.08, -3.846], [-3.846, 4.08, -3.846], [-7.693, 9.519, -3.846], [0.0, 4.08, -3.846], [-5.77, 8.159, -3.846], [-5.77, 2.72, -3.846], [-9.616, 8.159, -3.846], [-1.923, 2.72, -3.846], [-5.77, 6.8, -1.923], [-1.923, 6.8, -1.923], [-9.616, 6.8, -1.923], [-1.923, 1.36, -1.923], [-7.693, 5.44, -1.923], [-3.846, 5.44, -1.923], [-11.539, 5.44, -1.923], [0.0, 5.44, -1.923], [-7.693, 4.08, 0.0], [-3.846, 4.08, 0.0], [-7.693, 9.519, 0.0], [0.0, 4.08, 0.0], [-5.77, 8.159, 0.0], [-5.77, 2.72, 0.0], [-9.616, 8.159, 0.0], [-1.923, 2.72, 0.0], [-5.77, 6.8, 1.923], [-1.923, 6.8, 1.923], [-9.616, 6.8, 1.923], [-1.923, 1.36, 1.923], [-7.693, 5.44, 1.923], [-3.846, 5.44, 1.923], [-11.539, 5.44, 1.923], [0.0, 5.44, 1.923], [-7.693, 4.08, 3.846], [-3.846, 4.08, 3.846], [-7.693, 9.519, 3.846], [0.0, 4.08, 3.846], [-5.77, 8.159, 3.846], [-5.77, 2.72, 3.846], [-9.616, 8.159, 3.846], [-1.923, 2.72, 3.846], [-5.794, 6.796, 5.82], [-1.913, 6.801, 5.744], [-9.591, 6.823, 5.758], [-1.937, 1.346, 5.783], [-7.711, 5.42, 5.766], [-3.856, 5.462, 5.766], [-11.512, 5.464, 5.767], [-0.01, 5.417, 5.776], [-5.76, 2.842, 7.564], [-9.538, 8.226, 7.641], [-0.01, 4.009, 7.667], [-7.611, 9.55, 7.678], [-1.962, 2.699, 7.72], [-7.752, 4.048, 7.678], [-3.819, 4.146, 7.713], [-5.792, 8.082, 7.818], [-1.983, 6.506, 8.983], [-1.901, 1.179, 9.534], [-11.369, 5.571, 9.507], [-0.04, 5.282, 9.607], [-9.46, 6.94, 9.56], [-3.987, 5.476, 9.677], [-7.756, 5.322, 9.629], [-5.862, 6.895, 9.928], [-3.947, 2.723, 10.462], [-2.033, 5.84, 11.174], [-4.449, 9.463, 11.559], [-9.158, 7.816, 11.75], [-11.337, 5.353, 11.83], [-0.218, 4.393, 11.884], [-6.024, 4.77, 11.417], [-1.831, 1.474, 11.925], [-4.635, 7.192, 12.006], [-3.94, 4.951, 12.29], [-2.31, 7.985, 12.25], [-7.014, 8.554, 12.542], [1.985, 4.536, 12.783], [0.272, 2.198, 12.894], [-9.178, 5.636, 12.948], [-2.246, 3.578, 12.986], [-0.139, 6.716, 13.029], [-6.466, 5.942, 14.07], [-4.629, 8.633, 14.348], [-2.587, 6.204, 14.415], [-4.517, 3.437, 14.543], [-9.009, 7.814, 14.551], [-7.209, 10.472, 14.591], [-0.035, 4.344, 14.647], [-1.902, 1.554, 14.711], [-8.811, 5.412, 16.062], [-2.227, 3.966, 16.172], [-6.863, 8.096, 16.07], [-0.307, 6.679, 16.191], [0.288, 1.984, 16.207], [2.183, 4.67, 16.232], [-4.608, 6.028, 16.085], [-6.527, 3.323, 16.155], [-7.149, 10.5, 17.751], [-1.924, 1.627, 17.823], [-4.376, 3.637, 17.748], [-6.718, 5.718, 17.645], [-9.074, 7.76, 17.753], [-0.02, 4.347, 17.797], [-2.47, 6.352, 17.714], [-4.803, 8.443, 17.704], [-6.944, 8.094, 19.347], [2.194, 4.701, 19.379], [-0.26, 6.725, 19.375], [-6.532, 3.314, 19.371], [-8.862, 5.373, 19.329], [0.278, 1.994, 19.373], [-2.187, 4.001, 19.372], [-4.608, 6.04, 19.362], [-7.171, 10.495, 20.972], [-1.884, 1.652, 21.008], [-4.373, 3.645, 20.954], [-6.756, 5.67, 20.988], [-9.091, 7.787, 21.006], [0.03, 4.391, 20.97], [-2.452, 6.373, 20.942], [-4.844, 8.389, 21.047]]}}], "notes_on_the_results": {"notes": ["at electron barriers under 0.11 eV the Fermi level is inside r²SCAN's own conduction band, whose electrons may hold the barrier up", "in all of its cells the two crystals have mixed, so the interface isn't abrupt: the barrier there is that of the mixed layer found, and not of the contact's own crystal and face, and the interface energy includes the heat of that reaction, as far as this thin cell and short search let it go", "the search could add or remove atoms at the chemical potentials given, as if from a reservoir, and the interface energy includes what that gained; had the two crystals been their only source, with pure elements left over, the same cells would give 0.66 J/m², or less if those elements reacted in turn"]}, "run_times": ["structure search with the learned potential PET-MAD, 5 runs (88 to 178 atoms): 501 to 826 s each on 16 vCPUs (AMD EPYC, Intel Xeon).", "r²SCAN relaxation in our DFT code, 3 runs (88 to 178 atoms): 107 to 368 s each on 16 vCPUs (AMD EPYC, Intel Xeon).", "r²SCAN single point in our DFT code (88 atoms): 193 s on 16 vCPUs (AMD EPYC).", "r²SCAN single point in our DFT code, 2 runs (140 to 178 atoms): 150 to 191 s each on 16 vCPUs (AMD EPYC)."]}